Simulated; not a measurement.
{"formula": "CeI2Br", "space_group": "P2_1/m", "property": "orbital make-up of the electronic states", "method": {"name": "r²SCAN+U (U = 1 eV on Ce), with Löwdin's projections of the states", "program": "dft", "known_error": "We haven't tested it with a U on an f shell, and without a U another choice of orbitals often changes a share by 10 to 60% of itself, and typically moves a centre by 0.1 eV, or by 0.3 for an early metal's d and 0.7 for a metal's p."}, "notes": ["The DFT code projects the states on free atoms' orbitals, made orthogonal by Löwdin's method, and our own script averages over energy, so counts and shares are approximate.", "A shell's centre is the mean energy of the middle 80% of its filled states, over all its element's atoms, and its marks are the means around their 10% and 90% points. Its count includes its share of the bonds, so a formally empty shell has one too.", "Energies are from the valence-band top, and states are counted down to −12 eV, or −17 for Ce 5d, I 5p and Br 4p. A shell may have gaps between its marks, so its centre is a mean and needn't be a level. Weight in a distant band can pull a mark far out, and the centre too.", "The U lowers the filled states of the shell that it acts on and raises the empty ones, so these figures depend on its size.", "The shares of the highest filled and the lowest empty state are means over any states that are degenerate with them. Those within 0.3 eV can differ, since a flatter band nearby can outweigh that state.", "The rest of the states lies in shells that aren't named, such as most elements' outer s, or in no orbital, as between the atoms. Most metals' empty p shells aren't projected on, so their neighbours' counts and shares take in part of that weight.", "The d shell of Ce is wide enough to take in part of the neighbours' states, so its weight in the filled states can be too high.", "These states are calculated without spin–orbit coupling, which would split Br 4p, Ce 4f and I 5p.", "The remaining notes are on the crystal's structure and ground state.", "In our tests on UO₂, CeO₂ and CeF₃, the gap in r²SCAN+U was about 1 to 3 eV too narrow (against the measured gaps in Chen and Kaltsoyannis, J. Phys. Chem. C 126, 11426, 2022; Lukens et al., Chemical Science, 2023; and Itoh et al., Journal of Luminescence, 2009).", "With spin–orbit coupling a gap in r²SCAN+U is usually too narrow, so it needn't be nearer the real one than the gap without.", "r²SCAN+U can choose the wrong magnetic order, or give one to a crystal that really has none."], "caution": "The crystal's structure or ground state is in some doubt; see the notes after the results.", "structure": {"cell": {"a": 8.368, "b": 4.51, "c": 8.722, "beta": 115.56}, "sites": [["Ce", "2e", 0.159, 0.25, 0.3332], ["I", "2e", 0.1236, 0.25, 0.9027], ["I", "2e", 0.5783, 0.25, 0.7072], ["Br", "2e", 0.82, 0.25, 0.4223]], "relaxed_in": "r²SCAN+U (U = 1 eV on Ce)", "starting_structure": "a calculated one from the Open Quantum Materials Database"}, "values": {"filled_shells": {"Ce 5d": {"electrons_per_atom": 1.7, "centre_eV": null, "lower_mark_eV": null, "upper_mark_eV": -1.0}, "Ce 4f": {"electrons_per_atom": 1.2, "centre_eV": -0.38, "lower_mark_eV": -1.3, "upper_mark_eV": -0.2}, "I 5p": {"electrons_per_atom": 5.3, "centre_eV": -1.58, "lower_mark_eV": -3.0, "upper_mark_eV": -0.5}, "Br 4p": {"electrons_per_atom": 5.3, "centre_eV": -2.57, "lower_mark_eV": -3.6, "upper_mark_eV": -1.1}}, "shares_within_0.3_eV_of_the_valence_band_top_percent": {"Ce 4f": 48, "I 5p": 46, "Br 4p": 4, "Ce 5d": 1, "the rest": 1}, "shares_within_0.3_eV_of_the_conduction_band_bottom_percent": {"Ce 4f": 98, "I 5p": 1, "Ce 5d": 1}, "shares_of_the_highest_filled_state_percent": {"I 5p": 86, "Br 4p": 12, "Ce 4f": 1, "the rest": 1}, "shares_of_the_lowest_empty_state_percent": {"Ce 4f": 99}, "other_spins_edge_below_the_valence_band_top_eV": 0.01, "other_spins_edge_above_the_conduction_band_bottom_eV": 0.87, "top_and_bottom_have_opposite_spins": false}, "ground_state": {"method": "r²SCAN+U", "program": "dft", "energy_above_hull_meV_per_atom": 15, "magnetic_order": "ferromagnetic", "kind_of_order_is_decided_in_this_method": false}, "notes_on_the_results": {"notes": ["Part of Ce 5d lies far down, among the s bands, which pull its lower mark down to −10.6 eV, and can pull its centre too, which comes out at −2.92 eV, so neither is given as a value.", "The remaining notes are on the crystal's structure and ground state.", "The magnetic order is undecided, since the lowest states are too close to rank with confidence.", "The electrons with a U may settle in several states, and this is the lowest that a search found in this cell."]}, "run_times": {"this_property": ["r²SCAN+U single point with density of states (8 atoms, 96 k-points, 672-point k-mesh for the density of states, spin-polarised): 70 s on 16 vCPUs (AMD EPYC)."]}}